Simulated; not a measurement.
{"formula": "Ti3Pt5", "space_group": "Ibam", "property": "orbital make-up of the electronic states", "method": {"name": "r²SCAN, with Löwdin's projections of the states", "program": "our DFT code", "known_error": "In our tests on 61 crystals, our DFT code and VASP agreed within 0.05 eV on a centre and 1 point on a share nine times in ten, but another choice of orbitals often changes a share by 10 to 60% of itself, and typically moves a centre by 0.1 eV, or by 0.3 for an early metal's d and 0.7 for a metal's p."}, "notes": ["Our DFT code projects the states on free atoms' orbitals, made orthogonal by Löwdin's method, and our own script averages over energy, so counts and shares are approximate.", "A shell's centre is the mean energy of the middle 80% of its filled states, over all its element's atoms, and its marks are the means around their 10% and 90% points. Its count includes its share of the bonds, so a formally empty shell has one too.", "Energies are from the Fermi level, and states are counted down to −12 eV, or −17 for Ti 3d. A shell may have gaps between its marks, so its centre is a mean and needn't be a level. Weight in a distant band can pull a mark far out, and the centre too.", "Densities of states are of both spins, and are converged to about 5%, except beside narrow peaks and in dips. Those at the Fermi level are averaged over about 0.1 eV, so beside a steep edge they take in its tail.", "The rest of the states lies in shells that aren't named, such as most elements' outer s, or in no orbital, as between the atoms. Most metals' empty p shells aren't projected on, so their neighbours' counts and shares take in part of that weight.", "These states are calculated without spin–orbit coupling, which would split Pt 5d."], "values": {"filled_shells": {"Ti 3d": {"electrons_per_atom": 2.8, "centre_eV": -2.68, "lower_mark_eV": -5.8, "upper_mark_eV": -0.4}, "Pt 5d": {"electrons_per_atom": 8.9, "centre_eV": -3.94, "lower_mark_eV": -5.9, "upper_mark_eV": -1.8}}, "states_at_the_fermi_level_per_eV_per_atom": 0.57, "mean_states_per_eV_per_atom_in_ranges_from_the_fermi_level": {"−1.5 to 0 eV": 0.59, "−0.3 to 0 eV": 0.52, "0 to 0.3 eV": 0.46, "0 to 1.5 eV": 0.96}, "shares_at_the_fermi_level_percent": {"Ti 3d": 60, "Pt 5d": 23, "the rest": 18}, "states_at_the_fermi_level_per_eV_per_atom_of_its_element": {"Ti 3d": 0.91, "Pt 5d": 0.2}}, "structure": {"cell": {"a": 5.449, "b": 10.984, "c": 8.222}, "sites": [["Ti", "4a", 0, 0, 0.25], ["Ti", "8j", 0.2081, 0.3544, 0], ["Pt", "4b", 0.5, 0, 0.25], ["Pt", "8g", 0, 0.243, 0.25], ["Pt", "8j", 0.2112, 0.103, 0]], "relaxed_in": "r²SCAN", "starting_structure": "a calculated one from the Materials Project"}, "ground_state": {"method": "r²SCAN", "program": "our DFT code", "energy_above_hull_meV_per_atom": 0, "magnetic_order": "none"}, "notes_on_the_results": {"notes": ["Within 1.5 eV of the Fermi level the density of states, per eV and atom and averaged over about 0.1 eV, is highest (1.29) at +0.95 eV. Within 1.5 eV of the Fermi level it is lowest (0.42) at +0.25 eV.", "The remaining notes are on the crystal's structure and ground state.", "An estimate puts this formula's other structure higher. It rests on a stored DFT result in VASP's r²SCAN+rVV10, shifted by a fit to the scale of our DFT code's r²SCAN. Only the shift depends on a structure that a learned potential relaxed."]}, "run_times": {"this_property": ["Our DFT code, r²SCAN single point with density of states (16 atoms, 8×8×8 k-mesh, 15×15×15 k-mesh for the density of states): 2.3 min on 16 vCPUs (Intel Xeon)."]}}